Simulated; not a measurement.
{"formula": "MoO3", "space_group": "Pnma", "property": "the electronic and static permittivities, Born charges and optical vibrations at Γ", "method": {"name": "the dielectric response, starting from the crystal as relaxed in r²SCAN+D4", "program": "our DFT code", "run_in": "r²SCAN+D4", "as_run": ["Our DFT code calculated the response to a field by perturbation theory in r²SCAN, and the vibrations at Γ from displacements in r²SCAN+D4, for the relaxed crystal."], "by_quantity": ["birefringence: r²SCAN, of the electrons alone, at long wavelengths; in size", "electronic permittivity: r²SCAN", "refractive index: r²SCAN, of the electrons alone, at long wavelengths"], "in_general": "Perturbation theory gives the electronic permittivity and, except in most magnets, the Born charges. Where it can't take the ground state's functional, another stands in. Harmonic vibrations give the ions' part. Against measurements, r²SCAN's electronic permittivity was typically 5% off (HSE06's 2%), at worst 31% high or 66% low, and the top frequency 3%. Across 120 crystals, r²SCAN's static permittivity was typically 4% off below 20, and 21% above. Our DFT code gives the electrons' response and force constants. A repeat uses VASP. Our own scripts take slopes where runs give only forces or Berry phases, impose symmetry and sum rules, find the modes, and apply Gonze and Lee's formulas."}, "notes": ["Our DFT code calculated the response to a field by perturbation theory in r²SCAN, and the vibrations at Γ from displacements in r²SCAN+D4, for the relaxed crystal."], "values": {"electronic_permittivity": "4.96 (in r²SCAN)", "static_permittivity": 15.1, "refractive_index": "2.227 (in r²SCAN)", "birefringence": "0.371 (in r²SCAN)", "lowest_optical_vibration_at_Γ_in_cm⁻¹": 44, "highest_vibration_at_Γ_without_the_longitudinal_shift_in_cm⁻¹": 1061, "highest_vibration_at_Γ_with_the_longitudinal_shift_in_cm⁻¹": 1064}, "structure": {"cell": {"a": 13.993, "b": 3.673, "c": 3.912}, "sites": [["Mo", "4c", 0.1039, 0.25, 0.0777], ["O", "4c", 0.0883, 0.25, 0.5196], ["O", "4c", 0.2224, 0.25, 0.0341], ["O", "4c", 0.4346, 0.25, 0.4999]], "relaxed_in": "r²SCAN+D4", "starting_structure": "a measured one from the Crystallography Open Database"}, "notes_on_the_results": {"notes": ["Electronic permittivity ε∞, with the ions held: 4.05 along a, 5.68 along b and 5.15 along c, with a mean of 4.96. Well below the gap and above the vibrations, the mean gives a refractive index of 2.227, and the birefringence is 0.371. Light that passes straight through the layers has indices of 2.269 and 2.384, which differ by 0.115.", "Born charges in e, as means over directions: Mo +6.31 (principal values +4.58, +6.73 and +7.62), O1 −2.22 (principal values −4.86, −1.15 and −0.65), O2 −1.19 (principal values −2.40, −0.58 and −0.57), O3 −2.91 (principal values −5.89, −1.78 and −1.04).", "Static permittivity, with the ions free and the cell held: 6.34 along a, 28.3 along b and 10.6 along c, with a mean of 15.1. For a field straight across the layers it is 6.34. Of the 10.1 that the ions add to the mean, 4.74 comes from the vibration at 257 cm⁻¹ (kinetic energy 71% O and 29% Mo), 2.11 from that at 533 cm⁻¹ (96% O) and 0.85 from that at 789 cm⁻¹ (90% O). The lowest vibration that adds 0.1 or more is at 191 cm⁻¹ (100% O), and adds 0.69. The polar vibrations' mean frequency, weighted by what each adds and taken over inverse squares, is 303 cm⁻¹. That leaves out those under 191 cm⁻¹, which together add only 0.02.", "Optical vibrations at Γ, without the longitudinal shift, run from 44 to 1061 cm⁻¹, and number 45. The lowest one's kinetic energy is 67% Mo and 33% O, and the highest one's 85% O and 15% Mo. With the field that a long polar wave brings, the highest frequency in any direction is 1064 cm⁻¹."]}, "run_times": {"this_calculation": ["Our DFT code, r²SCAN+D4 finite-difference Γ-point phonons with their ground state (16 atoms, 50 k-points): 91 s on 16 vCPUs (Intel Xeon).", "Our DFT code, r²SCAN DFPT permittivity and Born charges with their ground state (16 atoms, 50 k-points, 144-point k-mesh for the field's response in a reduced basis): 2.1 min on 16 vCPUs (AMD EPYC).", "Together these used 57 vCPU-minutes."]}}